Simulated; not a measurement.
{"material": "Pd on 4H-SiC(0001)", "family": "contacts to silicon carbide", "design": {"semiconductor": "4H-SiC", "face": "(0001)", "contact": "Pd"}, "name": "Pd on 4H-SiC(0001)", "semiconductor": "4H-SiC", "semiconductor_face": "(0001)", "contact": "Pd", "contact_structure": "fcc", "contact_space_group": "Fm-3m", "spin": "none, so any magnetic order is left out", "terminating_element": null, "segregated_element": null, "method": "Periodic cells of alternating semiconductor and contact, each with two interfaces and its own orientation of the contact, which takes the strain. The learned potential PET-MAD chose each cell's endings and arrangement. Our DFT code then relaxed all but the semiconductor's middle in r²SCAN (PAW, 480 eV). A barrier joins r²SCAN's Fermi level to the bulk's HSE06 band edges through the electrostatic potential in that middle, with spin–orbit coupling in the valence edge. It is the named face's, and the interface energy is the mean of that face's and the opposite one's. The interface energy is against the bulk semiconductor and the strained contact, whose strain energy is the learned potential's, at the chemical potentials given, and against the pure element for any added atoms. A relaxation has settled once its forces are under 0.12 eV/Å and the next step promises under 0.03 eV, or once they are under 0.35 eV/Å and two steps have gained under 0.03 eV.", "check_against_measurements": {"summary": "This method failed its comparison with measurements on such contacts. Against 8 published barriers of cleanly laid or reacted contacts on bare 6H-SiC, it was 0.39 eV off (root mean square), and 0.18 eV too high on average. Seven more, on oxygen-covered 3C-SiC, were 0.71 eV too low. Over all 15, the difference between two contacts was 0.51 eV off, which is worse than the 0.41 eV of predicting none, and had the right sign in only 12 of 23 pairs that differ by 0.2 eV or more. Most compounds, and interface energies, are unchecked. The calculated gaps are 0.11 to 0.14 eV under the measured ones in Hara's thesis (Kyoto University). So these values are this method's, and aren't known to be a real contact's.", "properties": {}}, "notes": ["on this polar face the barrier is rough, as the potential's slope in the semiconductor's middle is followed in a straight line to the face", "every interface is clean and at 0 K; the search lets the outer 3 to 4 Å of each crystal mix, which for a reactive metal can take up most or all of the contact, as that may be only 11 Å thick", "the search is short and can miss the lowest arrangement, and the barriers have no image lowering or band bending", "the k-mesh is shifted to leave out the zone's centre, so states at a band's very edge aren't sampled; a negative barrier means that the Fermi level lies in the band, and its size is rough", "VASP supplied the band edges' small steps from the k-mesh to the true extrema, and the spin–orbit shift", "the search could add or remove outer atoms, so the element that meets the contact needn't be the one that usually ends this face"], "caution": "Some of these results are doubtful; see the notes after them.", "electron_barrier_eV": 1.56, "hole_barrier_eV": 1.58, "hse06_band_gap_eV": 3.14, "interface_energy_J_per_m2": -0.78, "values_are": "means over the cells", "cells_without_a_result": 0, "barrier_standard_error_eV": 0.22, "barrier_standard_error_is": "from these cells' scatter", "chemical_potentials_against_the_elements_eV": {"Si": -0.36, "C": -0.36, "Pd": 0.0}, "cells": [{"contact_face": "(111)", "contact_strains_percent": [-3.6, -3.6], "area_angstrom2": 24.6, "formula": "C27Pd21Si33", "electron_barrier_eV": 1.78, "hole_barrier_eV": 1.36, "interface_energy_J_per_m2": -1.03, "rough_electron_barrier_at_the_opposite_face_eV": 1.08, "k_mesh": [6, 6, 1], "largest_force_eV_per_angstrom": 0.071, "relaxation_settled": true, "thickest_mixed_layer_angstrom": 3.0, "contact_atoms": 21, "contact_atoms_over_3.6_angstrom_from_the_semiconductors": 4, "structure_from_the_learned_potential": {"lattice_angstrom": [[0.0, 5.327, 0.0], [-4.614, -2.664, 0.0], [-0.599, -1.149, 38.735]], "species": ["Pd", "Pd", "Pd", "Pd", "Si", "Pd", "Pd", "Pd", "Si", "Si", "Si", "C", "C", "C", "Si", "Si", "Si", "C", "C", "C", "Si", "Si", "Si", "C", "C", "C", "Si", "Si", "Si", "C", "C", "C", "Si", "Si", "Si", "C", "C", "C", "Si", "Si", "Si", "C", "C", "C", "Si", "Si", "Si", "C", "C", "C", "Si", "Si", "Si", "C", "C", "C", "Si", "Si", "Si", "C", "C", "C", "Si", "Si", "Si", "Pd", "Pd", "Pd", "Si", "Pd", "Pd", "Pd", "Si", "Pd", "Pd", "Pd", "Pd", "Pd", "Pd", "Pd", "Pd"], "cartesian_positions_angstrom": [[-0.05, 0.905, -16.493], [-2.302, 2.215, -16.525], [-2.308, -0.39, -16.482], [-4.631, 0.911, -16.276], [-3.078, -1.781, -14.853], [-3.07, 1.375, -13.817], [-1.2, -0.694, -13.806], [-0.343, 1.96, -13.804], [-3.074, -0.365, -12.249], [-4.299, 2.838, -12.247], [-1.855, 2.837, -12.246], [-4.615, 2.661, -10.393], [-1.54, 2.662, -10.391], [-3.078, -0.002, -10.394], [-0.006, 1.776, -9.765], [-1.535, 4.44, -9.764], [-3.078, 1.768, -9.763], [-4.618, -0.888, -7.883], [-1.538, 4.44, -7.882], [-3.078, 1.77, -7.881], [-3.077, 3.55, -7.245], [-1.539, 0.886, -7.24], [-4.616, 0.886, -7.24], [-1.537, 0.887, -5.351], [-3.075, -1.777, -5.354], [-4.612, 0.887, -5.351], [-4.613, -0.889, -4.722], [-1.537, 4.438, -4.722], [-3.075, 1.775, -4.722], [-4.614, -0.888, -2.836], [-1.538, 4.44, -2.836], [-3.076, 1.776, -2.836], [-3.076, 0.0, -2.205], [0.0, 0.0, -2.205], [-1.538, 2.664, -2.205], [-3.076, 0.0, -0.312], [0.0, 0.0, -0.312], [-1.538, 2.664, -0.312], [-4.614, -0.888, 0.312], [-1.538, 4.44, 0.312], [-3.076, 1.776, 0.312], [-4.614, -0.888, 2.199], [-1.538, 4.44, 2.199], [-3.076, 1.776, 2.199], [-1.538, 0.888, 2.83], [-3.076, -1.776, 2.83], [-4.614, 0.888, 2.83], [-1.538, 0.89, 4.726], [-3.076, -1.773, 4.726], [-4.614, 0.89, 4.728], [-4.614, -0.887, 5.352], [-1.539, 4.442, 5.351], [-3.075, 1.778, 5.349], [-3.073, 1.78, 7.236], [-4.614, -0.886, 7.243], [-1.541, 4.442, 7.243], [-3.08, 0.01, 7.871], [-4.61, 2.66, 7.869], [-1.538, 2.666, 7.875], [-4.605, 2.649, 9.768], [-3.089, 0.016, 9.77], [-1.533, 2.668, 9.778], [-1.551, -0.875, 10.39], [-4.614, -0.905, 10.395], [-3.059, 1.786, 10.457], [-2.021, -0.626, 12.657], [-0.016, 1.234, 12.675], [-2.696, 2.001, 12.825], [-0.106, 3.494, 13.117], [-0.294, 4.919, 15.049], [-0.908, 2.28, 15.137], [-2.936, -1.225, 15.146], [-2.898, 1.084, 15.667], [-3.724, -0.216, 17.55], [-1.376, 1.088, 17.548], [-3.678, 2.46, 17.527], [-1.384, 3.778, 17.505], [-4.466, -1.553, 19.942], [-2.155, -0.234, 19.853], [-4.47, 1.1, 19.9], [-2.149, 2.438, 19.907]]}, "structure_relaxed_in_r2scan": {"lattice_angstrom": [[0.0, 5.327, 0.0], [-4.614, -2.664, 0.0], [-0.599, -1.117, 38.801]], "species": ["Pd", "Pd", "Pd", "Pd", "Si", "Pd", "Pd", "Pd", "Si", "Si", "Si", "C", "C", "C", "Si", "Si", "Si", "C", "C", "C", "Si", "Si", "Si", "C", "C", "C", "Si", "Si", "Si", "C", "C", "C", "Si", "Si", "Si", "C", "C", "C", "Si", "Si", "Si", "C", "C", "C", "Si", "Si", "Si", "C", "C", "C", "Si", "Si", "Si", "C", "C", "C", "Si", "Si", "Si", "C", "C", "C", "Si", "Si", "Si", "Pd", "Pd", "Pd", "Si", "Pd", "Pd", "Pd", "Si", "Pd", "Pd", "Pd", "Pd", "Pd", "Pd", "Pd", "Pd"], "cartesian_positions_angstrom": [[-0.047, 0.903, -16.547], [-2.302, 2.21, -16.586], [-2.298, -0.398, -16.553], [-4.625, 0.898, -16.29], [-3.073, -1.78, -14.916], [-3.076, 1.4, -13.802], [-1.222, -0.691, -13.8], [-0.33, 1.957, -13.787], [-3.077, -0.36, -12.237], [-4.303, 2.84, -12.238], [-1.854, 2.846, -12.238], [-4.612, 2.665, -10.381], [-1.541, 2.665, -10.381], [-3.076, -0.002, -10.38], [-0.005, 1.778, -9.758], [-1.535, 4.441, -9.758], [-3.077, 1.772, -9.758], [-4.617, -0.887, -7.871], [-1.536, 4.441, -7.871], [-3.077, 1.773, -7.871], [-3.076, 3.552, -7.243], [-1.539, 0.888, -7.238], [-4.615, 0.887, -7.238], [-1.537, 0.888, -5.346], [-3.076, -1.777, -5.35], [-4.614, 0.888, -5.347], [-4.613, -0.888, -4.721], [-1.539, 4.439, -4.722], [-3.075, 1.775, -4.722], [-4.614, -0.888, -2.836], [-1.538, 4.44, -2.836], [-3.076, 1.776, -2.836], [-3.076, 0.0, -2.205], [0.0, 0.0, -2.205], [-1.538, 2.664, -2.205], [-3.076, 0.0, -0.312], [0.0, 0.0, -0.312], [-1.538, 2.664, -0.312], [-4.614, -0.888, 0.312], [-1.538, 4.44, 0.312], [-3.076, 1.776, 0.312], [-4.614, -0.888, 2.199], [-1.538, 4.44, 2.199], [-3.076, 1.776, 2.199], [-1.538, 0.888, 2.83], [-3.076, -1.776, 2.83], [-4.614, 0.888, 2.83], [-1.535, 0.889, 4.72], [-3.074, -1.775, 4.72], [-4.611, 0.889, 4.723], [-4.611, -0.888, 5.352], [-1.536, 4.441, 5.352], [-3.071, 1.778, 5.349], [-3.069, 1.78, 7.231], [-4.609, -0.888, 7.237], [-1.534, 4.443, 7.238], [-3.074, 0.009, 7.87], [-4.604, 2.66, 7.873], [-1.532, 2.666, 7.874], [-4.598, 2.65, 9.768], [-3.079, 0.019, 9.762], [-1.523, 2.671, 9.771], [-1.543, -0.874, 10.403], [-4.602, -0.898, 10.388], [-3.051, 1.788, 10.46], [-2.013, -0.637, 12.67], [-0.02, 1.242, 12.666], [-2.698, 1.999, 12.826], [-0.092, 3.498, 13.079], [-0.312, 4.89, 15.032], [-0.953, 2.253, 15.114], [-2.967, -1.23, 15.145], [-2.931, 1.064, 15.67], [-3.743, -0.222, 17.556], [-1.392, 1.083, 17.535], [-3.689, 2.453, 17.52], [-1.397, 3.778, 17.482], [-4.476, -1.544, 19.946], [-2.162, -0.228, 19.849], [-4.48, 1.105, 19.918], [-2.155, 2.441, 19.899]]}}, {"contact_face": "(311)", "contact_strains_percent": [0.7, -3.6], "area_angstrom2": 49.2, "formula": "C48Pd41Si57", "electron_barrier_eV": 1.34, "hole_barrier_eV": 1.8, "interface_energy_J_per_m2": -0.52, "rough_electron_barrier_at_the_opposite_face_eV": 1.72, "k_mesh": [4, 4, 1], "largest_force_eV_per_angstrom": 0.033, "relaxation_settled": true, "thickest_mixed_layer_angstrom": 3.2, "contact_atoms": 41, "contact_atoms_over_3.6_angstrom_from_the_semiconductors": 8, "structure_from_the_learned_potential": {"lattice_angstrom": [[-6.152, 0.0, 0.0], [1.538, -7.991, 0.0], [1.669, -0.198, 35.622]], "species": ["Pd", "Pd", "Pd", "Pd", "Si", "Si", "Pd", "Pd", "Pd", "Pd", "Pd", "Pd", "Pd", "Si", "Si", "Si", "Si", "Si", "C", "C", "C", "C", "C", "C", "Si", "Si", "Si", "Si", "Si", "Si", "C", "C", "C", "C", "C", "C", "Si", "Si", "Si", "Si", "Si", "Si", "C", "C", "C", "C", "C", "C", "Si", "Si", "Si", "Si", "Si", "Si", "C", "C", "C", "C", "C", "C", "Si", "Si", "Si", "Si", "Si", "Si", "C", "C", "C", "C", "C", "C", "Si", "Si", "Si", "Si", "Si", "Si", "C", "C", "C", "C", "C", "C", "Si", "Si", "Si", "Si", "Si", "Si", "C", "C", "C", "C", "C", "C", "Si", "Si", "Si", "Si", "Si", "Si", "C", "C", "C", "C", "C", "C", "Si", "Si", "Si", "Si", "Si", "Si", "Pd", "Pd", "Pd", "Pd", "Pd", "Pd", "Si", "Si", "Pd", "Pd", "Pd", "Pd", "Pd", "Pd", "Pd", "Pd", "Pd", "Pd", "Pd", "Pd", "Pd", "Pd", "Pd", "Pd", "Pd", "Pd", "Pd", "Pd", "Pd", "Pd", "Pd", "Pd"], "cartesian_positions_angstrom": [[-3.791, -5.076, -13.564], [-1.903, -7.148, -13.593], [0.377, -3.123, -13.553], [-1.437, -0.986, -13.607], [-4.271, -7.401, -13.202], [-2.066, -3.19, -13.041], [-3.664, -1.645, -12.128], [-1.219, -4.979, -11.925], [0.075, -7.353, -11.254], [-4.746, -4.301, -11.204], [-0.074, -1.803, -11.09], [-3.152, -7.007, -11.086], [-2.573, -3.348, -10.01], [-4.355, -1.024, -9.798], [-1.448, -6.048, -9.759], [-4.779, -6.078, -9.737], [-1.852, -1.096, -9.697], [-0.234, -3.695, -9.698], [-4.609, -0.912, -7.9], [-4.636, -6.209, -7.88], [-1.542, -6.21, -7.873], [-1.554, -0.888, -7.847], [-3.049, -3.546, -7.842], [-0.001, -3.564, -7.842], [-3.083, -7.115, -7.291], [-4.582, -4.415, -7.272], [-0.004, -1.78, -7.265], [-0.014, -7.106, -7.242], [-3.082, -1.807, -7.218], [-1.557, -4.431, -7.217], [-0.002, -7.104, -5.352], [-1.533, -4.446, -5.329], [-3.078, -7.106, -5.379], [-4.607, -4.44, -5.359], [0.001, -1.776, -5.361], [-3.079, -1.773, -5.331], [-4.612, -6.213, -4.732], [0.006, -3.556, -4.727], [-1.541, -6.218, -4.724], [-3.074, -3.554, -4.722], [-4.616, -0.887, -4.726], [-1.538, -0.89, -4.724], [-4.614, -6.215, -2.836], [0.0, -3.552, -2.836], [-1.538, -6.215, -2.836], [-3.076, -3.552, -2.836], [-4.614, -0.888, -2.836], [-1.538, -0.888, -2.836], [-3.076, -5.327, -2.205], [-4.614, -2.664, -2.205], [0.0, -5.327, -2.205], [-1.538, -2.664, -2.205], [-1.538, -7.991, -2.205], [0.0, 0.0, -2.205], [-3.076, -5.327, -0.312], [-4.614, -2.664, -0.312], [0.0, -5.327, -0.312], [-1.538, -2.664, -0.312], [-1.538, -7.991, -0.312], [0.0, 0.0, -0.312], [-4.614, -6.215, 0.312], [0.0, -3.552, 0.312], [-1.538, -6.215, 0.312], [-3.076, -3.552, 0.312], [-4.614, -0.888, 0.312], [-1.538, -0.888, 0.312], [-4.614, -6.215, 2.199], [0.0, -3.552, 2.199], [-1.538, -6.215, 2.199], [-3.076, -3.552, 2.199], [-4.614, -0.888, 2.199], [-1.538, -0.888, 2.199], [0.0, -7.103, 2.83], [-1.538, -4.44, 2.83], [-3.076, -7.103, 2.83], [-4.614, -4.44, 2.83], [0.0, -1.776, 2.83], [-3.076, -1.776, 2.83], [0.002, -7.105, 4.727], [-1.537, -4.439, 4.726], [-3.073, -7.101, 4.724], [-4.613, -4.438, 4.728], [-0.002, -1.774, 4.73], [-3.076, -1.774, 4.727], [-4.611, -6.215, 5.346], [-0.001, -3.551, 5.348], [-1.535, -6.216, 5.346], [-3.074, -3.55, 5.347], [-4.613, -0.883, 5.347], [-1.541, -0.888, 5.355], [-4.606, -6.216, 7.238], [-1.531, -6.219, 7.237], [-3.074, -3.548, 7.24], [-4.615, -0.878, 7.239], [-0.001, -3.552, 7.243], [-1.548, -0.89, 7.257], [-4.615, -2.654, 7.856], [0.006, -5.332, 7.863], [-1.537, -2.67, 7.873], [-3.064, -5.327, 7.859], [-0.004, -0.0, 7.866], [-3.085, 0.007, 7.883], [-4.62, -2.64, 9.745], [-3.052, -5.324, 9.754], [0.02, -5.343, 9.762], [-0.023, -0.005, 9.772], [-1.529, -2.687, 9.805], [-1.577, -7.983, 9.809], [-1.548, -0.891, 10.383], [-4.584, -6.213, 10.403], [0.032, -3.585, 10.428], [-3.127, -3.568, 10.414], [-4.663, -0.89, 10.472], [-1.519, -6.162, 10.473], [-1.206, -7.892, 12.214], [-1.818, -2.59, 12.271], [-4.686, -3.916, 12.334], [-3.906, -6.519, 12.604], [-5.217, -1.186, 12.766], [-1.152, -5.151, 12.758], [0.266, -6.693, 13.938], [-3.522, -2.558, 14.02], [-1.654, -1.006, 14.53], [0.148, -3.053, 14.58], [-2.115, -7.003, 14.654], [-3.955, -4.918, 14.742], [-2.206, -3.346, 15.884], [-0.34, -5.364, 15.835], [-4.227, -1.348, 15.853], [-4.556, -7.355, 15.828], [-2.761, -5.742, 17.116], [-0.847, -7.747, 17.077], [-4.714, -3.729, 17.101], [-0.468, -1.732, 17.082], [-4.834, -0.115, 18.309], [-2.905, -2.122, 18.268], [0.925, -6.107, 18.288], [-0.989, -4.119, 18.324], [-5.362, -2.501, 19.518], [-3.445, -4.474, 19.524], [-1.107, -0.487, 19.501], [-1.506, -6.494, 19.536], [0.27, -4.884, 20.771], [-3.994, -6.794, 20.733], [-1.667, -2.856, 20.727], [-3.527, -0.96, 20.676]]}, "structure_relaxed_in_r2scan": {"lattice_angstrom": [[-6.152, 0.0, 0.0], [1.538, -7.991, 0.0], [1.623, -0.156, 35.6]], "species": ["Pd", "Pd", "Pd", "Pd", "Si", "Si", "Pd", "Pd", "Pd", "Pd", "Pd", "Pd", "Pd", "Si", "Si", "Si", "Si", "Si", "C", "C", "C", "C", "C", "C", "Si", "Si", "Si", "Si", "Si", "Si", "C", "C", "C", "C", "C", "C", "Si", "Si", "Si", "Si", "Si", "Si", "C", "C", "C", "C", "C", "C", "Si", "Si", "Si", "Si", "Si", "Si", "C", "C", "C", "C", "C", "C", "Si", "Si", "Si", "Si", "Si", "Si", "C", "C", "C", "C", "C", "C", "Si", "Si", "Si", "Si", "Si", "Si", "C", "C", "C", "C", "C", "C", "Si", "Si", "Si", "Si", "Si", "Si", "C", "C", "C", "C", "C", "C", "Si", "Si", "Si", "Si", "Si", "Si", "C", "C", "C", "C", "C", "C", "Si", "Si", "Si", "Si", "Si", "Si", "Pd", "Pd", "Pd", "Pd", "Pd", "Pd", "Si", "Si", "Pd", "Pd", "Pd", "Pd", "Pd", "Pd", "Pd", "Pd", "Pd", "Pd", "Pd", "Pd", "Pd", "Pd", "Pd", "Pd", "Pd", "Pd", "Pd", "Pd", "Pd", "Pd", "Pd", "Pd"], "cartesian_positions_angstrom": [[-3.784, -5.07, -13.536], [-1.859, -7.108, -13.565], [0.33, -3.191, -13.518], [-1.439, -1.025, -13.596], [-4.255, -7.406, -13.241], [-2.077, -3.251, -13.017], [-3.758, -1.694, -12.299], [-1.303, -4.924, -11.573], [0.178, -7.228, -11.305], [-4.791, -4.303, -11.161], [-0.075, -1.717, -11.091], [-3.167, -7.12, -11.133], [-2.742, -3.048, -10.028], [-4.325, -1.069, -9.77], [-1.469, -6.475, -9.726], [-4.63, -6.079, -9.732], [-1.792, -0.907, -9.66], [-0.336, -3.58, -9.738], [-4.605, -0.91, -7.883], [-4.621, -6.204, -7.884], [-1.528, -6.224, -7.876], [-1.533, -0.861, -7.812], [-3.058, -3.522, -7.864], [-0.028, -3.561, -7.886], [-3.077, -7.124, -7.267], [-4.595, -4.4, -7.296], [-0.0, -1.779, -7.258], [0.005, -7.094, -7.21], [-3.069, -1.792, -7.211], [-1.568, -4.43, -7.255], [0.004, -7.098, -5.333], [-1.538, -4.449, -5.351], [-3.078, -7.107, -5.364], [-4.613, -4.436, -5.373], [0.003, -1.782, -5.354], [-3.074, -1.772, -5.323], [-4.61, -6.206, -4.73], [0.001, -3.558, -4.733], [-1.54, -6.214, -4.724], [-3.076, -3.554, -4.729], [-4.615, -0.891, -4.724], [-1.534, -0.89, -4.722], [-4.614, -6.215, -2.836], [0.0, -3.552, -2.836], [-1.538, -6.215, -2.836], [-3.076, -3.552, -2.836], [-4.614, -0.888, -2.836], [-1.538, -0.888, -2.836], [-3.076, -5.327, -2.205], [-4.614, -2.664, -2.205], [0.0, -5.327, -2.205], [-1.538, -2.664, -2.205], [-1.538, -7.991, -2.205], [0.0, 0.0, -2.205], [-3.076, -5.327, -0.312], [-4.614, -2.664, -0.312], [0.0, -5.327, -0.312], [-1.538, -2.664, -0.312], [-1.538, -7.991, -0.312], [0.0, 0.0, -0.312], [-4.614, -6.215, 0.312], [0.0, -3.552, 0.312], [-1.538, -6.215, 0.312], [-3.076, -3.552, 0.312], [-4.614, -0.888, 0.312], [-1.538, -0.888, 0.312], [-4.614, -6.215, 2.199], [0.0, -3.552, 2.199], [-1.538, -6.215, 2.199], [-3.076, -3.552, 2.199], [-4.614, -0.888, 2.199], [-1.538, -0.888, 2.199], [0.0, -7.103, 2.83], [-1.538, -4.44, 2.83], [-3.076, -7.103, 2.83], [-4.614, -4.44, 2.83], [0.0, -1.776, 2.83], [-3.076, -1.776, 2.83], [0.004, -7.104, 4.727], [-1.535, -4.439, 4.726], [-3.072, -7.099, 4.723], [-4.612, -4.437, 4.729], [-0.0, -1.773, 4.732], [-3.075, -1.774, 4.727], [-4.609, -6.212, 5.349], [-0.0, -3.549, 5.351], [-1.533, -6.215, 5.348], [-3.071, -3.548, 5.349], [-4.611, -0.879, 5.348], [-1.54, -0.885, 5.357], [-4.603, -6.209, 7.238], [-1.527, -6.211, 7.237], [-3.069, -3.544, 7.241], [-4.612, -0.871, 7.24], [0.003, -3.546, 7.244], [-1.545, -0.883, 7.258], [-4.61, -2.646, 7.856], [0.011, -5.326, 7.869], [-1.534, -2.662, 7.877], [-3.061, -5.322, 7.866], [-0.002, 0.009, 7.871], [-3.082, 0.019, 7.886], [-4.615, -2.621, 9.731], [-3.054, -5.313, 9.752], [0.022, -5.331, 9.76], [-0.022, 0.016, 9.769], [-1.527, -2.67, 9.805], [-1.579, -7.961, 9.811], [-1.548, -0.873, 10.365], [-4.582, -6.192, 10.425], [0.044, -3.566, 10.417], [-3.136, -3.56, 10.422], [-4.666, -0.88, 10.471], [-1.519, -6.141, 10.48], [-1.151, -7.884, 12.228], [-1.856, -2.604, 12.258], [-4.768, -3.992, 12.338], [-3.865, -6.566, 12.611], [-5.159, -1.217, 12.775], [-1.209, -5.154, 12.784], [0.277, -6.711, 13.909], [-3.525, -2.634, 14.008], [-1.664, -1.04, 14.528], [0.164, -3.058, 14.574], [-2.108, -7.034, 14.645], [-3.959, -4.954, 14.718], [-2.201, -3.385, 15.877], [-0.33, -5.387, 15.812], [-4.197, -1.376, 15.844], [-4.561, -7.388, 15.814], [-2.762, -5.78, 17.093], [-0.844, -7.767, 17.074], [-4.702, -3.758, 17.09], [-0.467, -1.76, 17.049], [-4.848, -0.148, 18.276], [-2.907, -2.126, 18.272], [0.916, -6.121, 18.28], [-0.991, -4.148, 18.286], [-5.369, -2.509, 19.501], [-3.467, -4.474, 19.519], [-1.119, -0.49, 19.499], [-1.524, -6.513, 19.529], [0.224, -4.887, 20.76], [-4.015, -6.793, 20.701], [-1.681, -2.874, 20.686], [-3.536, -0.979, 20.699]]}}], "notes_on_the_results": {"notes": ["the chemical potentials given are in the middle of the range that the two crystals allow; the search could add or remove atoms at those, as if from a reservoir, and the interface energy includes what that gained; had the two crystals been their only source, with pure elements left over, the same cells would give about −0.2 J/m², or less if those elements reacted in turn", "in all of its cells the two crystals have mixed, so the interface isn't abrupt: the barrier there is that of the mixed layer found, and not of the contact's own crystal and face, and the interface energy includes the heat of that reaction, as far as this thin cell and short search let it go"]}, "run_times": ["structure search with the learned potential PET-MAD, 6 runs (81 to 189 atoms): 452 to 1,076 s each on 16 vCPUs (AMD EPYC).", "r²SCAN relaxation in our DFT code, 2 runs (81 to 146 atoms): 105 to 133 s each on 16 vCPUs (Intel Xeon).", "r²SCAN single point in our DFT code (81 atoms): 355 s on 16 vCPUs (Intel Xeon).", "r²SCAN single point in our DFT code (146 atoms): 214 s on 16 vCPUs (AMD EPYC)."]}